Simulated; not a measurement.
{"subject": "Diffusion of Ga along the Σ5 (210)[001] symmetric tilt boundary of Ir (fcc)", "series": ["Solutes and the host's own atoms diffusing along the Σ5 (210)[001] symmetric tilt boundary of Ir (fcc), in which the moving element changes", "Diffusion of Ga along grain boundaries of Ir (fcc), in which the boundary changes", "Diffusion of Ga along the Σ5 (210)[001] symmetric tilt boundary of metals, in which the host changes"], "method": "Plane-wave PAW r²SCAN, at a cutoff of 570 eV, with no spin–orbit coupling, zero-point energy, tunnelling or entropy. The periodic cell has 150 sites and one defect, 8.6 Å from its images. Its size is fixed, as are the atoms at its second boundary, 13.3 Å away. The perfect crystal's cell has 108 sites, and meshes that are about as dense. A learned potential proposed the defect's forms and the hops between them, some of several atoms at once, within about 4.5 Å of the boundary. An optimiser of ours then relaxed on r²SCAN's forces the forms that might be lowest, and the forms and saddles of the lowest routes, aiming at 0.03 eV/Å, on 5 k-points and with a Gaussian smearing of 0.25 eV. Those runs had no spin. Hops in which atoms pass from site to site in a ring round the cell were left out. Each relaxed hop was traced from end to end, in steps that move no atom by more than about 1 Å, so a short one may have no points but its ends and its top. No frequencies were calculated. Each energy is a single point on 25 k-points, with a search for lower electronic states, extrapolated from a smearing of 0.15 eV. There the program solves a few k-points and interpolates to the rest, and the search's trials take a coarser mesh. The other methods are such single points on r²SCAN's deciding structures, on 25 k-points, scaled to their own volume of Ir: PBEsol (330 eV, lengths × 0.9959) and RPBE (330 eV, lengths × 1.011). Lengths, charges and moments are r²SCAN's. A route is a chain of hops that carries Ga on without end, at least partly along the named direction, and its migration barrier is its highest point over that defect's lowest form. A guest and its vacancy or extra atom travel together, within about half the cell's width, so routes on which they part are left out. Each activation energy counts from the lowest state in its own cell, so where the boundary binds the mover it can have a higher one than the crystal and still carry more. An activation energy adds the cost of forming that defect from the lowest state of Ga in the same cell, with the host's atoms taken from or given to the perfect crystal.", "known_errors": "In random cases without a gap, a second search, twice as hard and on another potential, changed the easiest direction's value by 0.03 eV on average (2% of the mean value), and by over 0.1 eV in 4 of 32, and the other direction's by 0.02 eV on average (1% of the mean value), and by over 0.1 eV in 3 of 32. In tests, mostly of metals' grain boundaries, a new search in a cell of about twice the area changed the easiest direction's value by 0.15 eV on average (8% of the mean value), and by over 0.1 eV in 7 of 12, and the other direction's by 0.13 eV on average (6% of the mean value), and by over 0.1 eV in 3 of 11. One ordered boundary or interface at 0 K isn't a real one, which is more disordered and has many routes.", "lab_check": "This sort missed its lab check, of activation energies in metals. Differences between guests in one metal were off by 0.41 eV, or 148% of their measured size. Differences between metals' self-diffusion were off by 0.50 eV, or 54% of their measured size. Most guests' measurements are of the triple product, which includes segregation, and were compared with the route's top over the guest in the perfect crystal. The median of three of our higher-energy boundaries stood for a polycrystal. Each was taken in its easiest direction, though a real polycrystal needs the harder ones too.", "clean_boundary": {"method": "r²SCAN", "crystal": "fcc", "sigma": 5, "disorientation_deg": 36.87, "energy_J_m2": 1.634, "excess_volume_A": 0.4, "work_of_separation_J_m2": 5.07, "roomiest_hole_radius_A": 2.25, "roomiest_hole_radius_in_the_bulk_A": 1.92, "repeat_in_coincidence_cells": 1, "found_by": "A search of 5,099 trials on interatomic potentials, ranked by the learned PET-MAD, varied the grains' slide, the boundary's number of atoms and its repeat, at the crystal's composition. r²SCAN relaxed the lowest candidates, and this is the lowest of those that ended soundly, or the simplest that ties with it."}, "in_the_perfect_crystal": [{"defect": "Ga on a site", "searched": {"PET-MAD": {"starts": 5, "forms": 1}, "r²SCAN": {"forms": 1}}, "forms": [{"form": "A", "Ga": {"neighbours_A": {"Ir": [2.72, 2.72, 2.72, 2.72, 2.72, 2.72, 2.72, 2.72, 2.72, 2.72, 2.72, 2.72]}, "next_atom_beyond_those_A": 3.83, "Voronoi_volume_A3": 14.3, "from_the_nearest_Ir_site_A": 0.0, "Bader_charge_e": 0.93}, "over_the_lowest_form_eV": {"r²SCAN": 0.0}}], "lowest_form_over_the_lowest_state_of_Ga_here_eV": {"r²SCAN": 0.0, "PBEsol": 0.0, "RPBE": 0.0}}, {"defect": "Ga in place of Ir, with one Ir vacancy", "searched": {"PET-MAD": {"starts": 20, "forms": 5, "paths": 13}, "r²SCAN": {"forms": 3, "paths": 2}}, "forms": [{"form": "A", "Ga": {"neighbours_A": {"Ir": [2.63, 2.63, 2.63, 2.63, 2.71, 2.71, 2.82, 2.82, 2.82, 2.82, 2.89]}, "next_atom_beyond_those_A": 3.67, "Voronoi_volume_A3": 15.7, "from_the_nearest_Ir_site_A": 0.19, "Bader_charge_e": 0.88}, "emptiest_Ir_site_before_it_was_emptied": {"neighbours_A": {"Ir": [2.72, 2.72, 2.72, 2.72, 2.72, 2.72, 2.72, 2.72, 2.72, 2.72, 2.72, 2.72]}, "next_atom_beyond_those_A": 3.84, "Voronoi_volume_A3": 14.2}, "nearest_atom_to_that_site_now_A": 2.53, "Ga_to_that_A": 2.53, "over_the_lowest_form_eV": {"r²SCAN": 0.0}}, {"form": "B", "Ga": {"neighbours_A": {"Ir": [2.7, 2.7, 2.7, 2.7, 2.72, 2.72, 2.74, 2.74, 2.74, 2.74, 2.74, 2.79]}, "next_atom_beyond_those_A": 3.8, "Voronoi_volume_A3": 14.4, "from_the_nearest_Ir_site_A": 0.05, "Bader_charge_e": 0.94}, "emptiest_Ir_site_before_it_was_emptied": {"neighbours_A": {"Ir": [2.72, 2.72, 2.72, 2.72, 2.72, 2.72, 2.72, 2.72, 2.72, 2.72, 2.72, 2.72]}, "next_atom_beyond_those_A": 3.84, "Voronoi_volume_A3": 14.2}, "nearest_atom_to_that_site_now_A": 2.65, "Ga_to_that_A": 5.39, "over_the_lowest_form_eV": {"r²SCAN": 0.06}}], "lowest_form_over_the_lowest_state_of_Ga_here_eV": {"r²SCAN": 1.55, "PBEsol": 1.75, "RPBE": 1.43}, "main_hops": [{"hop": 1, "between_forms": ["A", "A"], "atoms_that_move_A": [["Ga", 2.33]], "Ga_at_the_top": {"neighbours_A": {"Ir": [2.43, 2.43, 2.43, 2.43]}, "next_atom_beyond_those_A": 3.01, "Voronoi_volume_A3": 17.6, "Bader_charge_e": 0.89}, "top_over_its_two_ends_eV": {"r²SCAN": [0.36, 0.36]}, "top_over_the_lowest_form_eV": {"r²SCAN": 0.36}}, {"hop": 2, "between_forms": ["A", "A"], "atoms_that_move_A": [["Ir", 2.7]], "Ir_at_the_top": {"neighbours_A": {"Ga": [2.42], "Ir": [2.47, 2.5, 2.58, 2.81, 2.81, 3.07, 3.07]}, "next_atom_beyond_those_A": 3.49, "Voronoi_volume_A3": 17.8, "Bader_charge_e": -0.08}, "top_over_its_two_ends_eV": {"r²SCAN": [2.41, 2.41]}, "top_over_the_lowest_form_eV": {"r²SCAN": 2.41}}], "lowest_route_in_any_direction": {"hops_in_a_repeat": 4, "repeat_A": 2.72, "highest_hop": 2, "migration_barrier_eV": {"r²SCAN": 2.41, "PBEsol": 2.54, "RPBE": 2.3}}}, {"defect": "Ga as an interstitial, or on a site beside an interstitial Ir atom", "not_calculated": "The learned potential put this defect's forms, and any routes that it found, over 1 eV above another's."}], "at_the_boundary": [{"defect": "Ga on a site", "searched": {"PET-MAD": {"starts": 26, "forms": 10}, "r²SCAN": {"forms": 4}}, "forms": [{"form": "A", "Ga": {"height_A": 1.27, "neighbours_A": {"Ir": [2.39, 2.57, 2.59, 2.59, 2.68, 2.68, 2.73, 2.75, 2.98, 2.98]}, "next_atom_beyond_those_A": 3.65, "Voronoi_volume_A3": 15.1, "from_the_nearest_Ir_site_A": 0.09, "Bader_charge_e": 0.84}, "over_the_lowest_form_eV": {"r²SCAN": 0.0}}, {"form": "B", "Ga": {"height_A": 1.21, "neighbours_A": {"Ir": [2.39, 2.57, 2.59, 2.59, 2.68, 2.68, 2.73, 2.76, 2.96, 2.97]}, "next_atom_beyond_those_A": 3.66, "Voronoi_volume_A3": 15.1, "from_the_nearest_Ir_site_A": 0.1, "Bader_charge_e": 0.84}, "over_the_lowest_form_eV": {"r²SCAN": 0.02}}], "lowest_form_over_the_lowest_state_of_Ga_here_eV": {"r²SCAN": 0.0, "PBEsol": 0.0, "RPBE": 0.0}}, {"defect": "Ga in place of Ir, with one Ir vacancy", "searched": {"PET-MAD": {"starts": 224, "forms": 236, "paths": 1444}, "r²SCAN": {"forms": 28, "paths": 14, "further_tops_looked_at": 39}}, "forms": [{"form": "A", "Ga": {"height_A": 0.34, "neighbours_A": {"Ir": [2.57, 2.62, 2.62]}, "next_atom_beyond_those_A": 2.95, "Voronoi_volume_A3": 19.7, "from_the_nearest_Ir_site_A": 0.89, "Bader_charge_e": 0.84}, "emptiest_Ir_site_before_it_was_emptied": {"height_A": 1.17, "neighbours_A": {"Ir": [2.41, 2.62, 2.62, 2.62, 2.64, 2.69, 2.69, 2.83, 2.85, 2.85]}, "next_atom_beyond_those_A": 3.68, "Voronoi_volume_A3": 14.9}, "nearest_atom_to_that_site_now_A": 1.52, "Ga_to_that_A": 1.52, "over_the_lowest_form_eV": {"r²SCAN": 0.0}}, {"form": "B", "Ga": {"height_A": 1.4, "neighbours_A": {"Ir": [2.49, 2.52, 2.54, 2.55, 2.64, 2.75]}, "next_atom_beyond_those_A": 3.03, "Voronoi_volume_A3": 17.1, "from_the_nearest_Ir_site_A": 0.5, "Bader_charge_e": 0.82}, "emptiest_Ir_site_before_it_was_emptied": {"height_A": 2.81, "neighbours_A": {"Ir": [2.62, 2.62, 2.71, 2.71, 2.71, 2.72, 2.73, 2.74, 2.74, 2.74, 2.74, 2.94]}, "next_atom_beyond_those_A": 3.82, "Voronoi_volume_A3": 14.3}, "nearest_atom_to_that_site_now_A": 2.15, "Ga_to_that_A": 2.15, "over_the_lowest_form_eV": {"r²SCAN": 0.01}}, {"form": "C", "Ga": {"height_A": 1.34, "neighbours_A": {"Ir": [2.49, 2.52, 2.54, 2.55, 2.64, 2.74]}, "next_atom_beyond_those_A": 3.04, "Voronoi_volume_A3": 17.1, "from_the_nearest_Ir_site_A": 0.49, "Bader_charge_e": 0.82}, "emptiest_Ir_site_before_it_was_emptied": {"height_A": 2.75, "neighbours_A": {"Ir": [2.62, 2.62, 2.71, 2.71, 2.71, 2.72, 2.74, 2.74, 2.74, 2.74, 2.74, 2.92]}, "next_atom_beyond_those_A": 3.82, "Voronoi_volume_A3": 14.3}, "nearest_atom_to_that_site_now_A": 2.16, "Ga_to_that_A": 2.16, "over_the_lowest_form_eV": {"r²SCAN": 0.02}}, {"form": "D", "Ga": {"height_A": 1.27, "neighbours_A": {"Ir": [2.38, 2.56, 2.59, 2.59, 2.68, 2.69, 2.71, 2.76, 2.97, 2.99]}, "next_atom_beyond_those_A": 3.63, "Voronoi_volume_A3": 15.0, "from_the_nearest_Ir_site_A": 0.09, "Bader_charge_e": 0.83}, "emptiest_Ir_site_before_it_was_emptied": {"height_A": 1.17, "neighbours_A": {"Ir": [2.41, 2.62, 2.62, 2.62, 2.64, 2.69, 2.69, 2.83, 2.85, 2.85]}, "next_atom_beyond_those_A": 3.68, "Voronoi_volume_A3": 14.9}, "nearest_atom_to_that_site_now_A": 2.21, "Ga_to_that_A": 5.21, "over_the_lowest_form_eV": {"r²SCAN": 0.09}}, {"form": "E", "Ga": {"height_A": 1.27, "neighbours_A": {"Ir": [2.38, 2.54, 2.57, 2.6, 2.65, 2.71, 2.71, 2.76, 2.95, 2.97]}, "next_atom_beyond_those_A": 3.64, "Voronoi_volume_A3": 14.9, "from_the_nearest_Ir_site_A": 0.1, "Bader_charge_e": 0.83}, "emptiest_Ir_site_before_it_was_emptied": {"height_A": 1.23, "neighbours_A": {"Ir": [2.41, 2.62, 2.62, 2.63, 2.64, 2.69, 2.69, 2.81, 2.87, 2.87]}, "next_atom_beyond_those_A": 3.68, "Voronoi_volume_A3": 15.0}, "nearest_atom_to_that_site_now_A": 2.21, "Ga_to_that_A": 3.82, "over_the_lowest_form_eV": {"r²SCAN": 0.16}}, {"form": "F", "Ga": {"height_A": 1.25, "neighbours_A": {"Ir": [2.4, 2.58, 2.6, 2.6, 2.68, 2.68, 2.71, 2.74, 3.0, 3.0]}, "next_atom_beyond_those_A": 3.66, "Voronoi_volume_A3": 15.2, "from_the_nearest_Ir_site_A": 0.11, "Bader_charge_e": 0.82}, "emptiest_Ir_site_before_it_was_emptied": {"height_A": 1.84, "neighbours_A": {"Ir": [2.62, 2.69, 2.69, 2.74, 2.74, 2.74, 2.75, 2.77, 2.77, 2.8, 2.8]}, "next_atom_beyond_those_A": 3.74, "Voronoi_volume_A3": 15.5}, "nearest_atom_to_that_site_now_A": 2.51, "Ga_to_that_A": 4.09, "over_the_lowest_form_eV": {"r²SCAN": 0.58}}, {"form": "G", "Ga": {"height_A": 1.25, "neighbours_A": {"Ir": [2.39, 2.57, 2.61, 2.62, 2.65, 2.68, 2.74, 2.76, 3.0, 3.0]}, "next_atom_beyond_those_A": 3.68, "Voronoi_volume_A3": 15.2, "from_the_nearest_Ir_site_A": 0.14, "Bader_charge_e": 0.83}, "emptiest_Ir_site_before_it_was_emptied": {"height_A": 1.84, "neighbours_A": {"Ir": [2.62, 2.69, 2.69, 2.74, 2.74, 2.74, 2.75, 2.77, 2.77, 2.8, 2.8]}, "next_atom_beyond_those_A": 3.74, "Voronoi_volume_A3": 15.5}, "nearest_atom_to_that_site_now_A": 2.47, "Ga_to_that_A": 3.96, "over_the_lowest_form_eV": {"r²SCAN": 0.61}}, {"form": "H", "Ga": {"height_A": 1.25, "neighbours_A": {"Ir": [2.4, 2.56, 2.61, 2.61, 2.68, 2.69, 2.76, 2.79, 2.93]}, "next_atom_beyond_those_A": 3.64, "Voronoi_volume_A3": 16.6, "from_the_nearest_Ir_site_A": 0.06, "Bader_charge_e": 0.8}, "emptiest_Ir_site_before_it_was_emptied": {"height_A": 0.02, "neighbours_A": {"Ir": [2.8, 2.8, 2.8, 2.8, 2.81, 2.83, 2.85, 2.85, 2.87, 2.87, 2.92, 2.94]}, "next_atom_beyond_those_A": 3.84, "Voronoi_volume_A3": 16.9}, "nearest_atom_to_that_site_now_A": 2.79, "Ga_to_that_A": 2.84, "over_the_lowest_form_eV": {"r²SCAN": 0.65}}, {"form": "I", "Ga": {"height_A": 1.23, "neighbours_A": {"Ir": [2.38, 2.57, 2.63, 2.63, 2.66, 2.66, 2.83, 3.01, 3.01]}, "next_atom_beyond_those_A": 3.65, "Voronoi_volume_A3": 17.3, "from_the_nearest_Ir_site_A": 0.18, "Bader_charge_e": 0.77}, "emptiest_Ir_site_before_it_was_emptied": {"height_A": 0.02, "neighbours_A": {"Ir": [2.8, 2.8, 2.8, 2.8, 2.81, 2.83, 2.85, 2.85, 2.87, 2.87, 2.92, 2.94]}, "next_atom_beyond_those_A": 3.84, "Voronoi_volume_A3": 16.9}, "nearest_atom_to_that_site_now_A": 2.66, "Ga_to_that_A": 2.66, "over_the_lowest_form_eV": {"r²SCAN": 0.66}}, {"form": "J", "Ga": {"height_A": 0.11, "neighbours_A": {"Ir": [2.68, 2.72, 2.76, 2.79, 2.81, 2.88, 2.9, 2.92, 2.94, 2.99, 2.99]}, "next_atom_beyond_those_A": 3.68, "Voronoi_volume_A3": 17.7, "from_the_nearest_Ir_site_A": 0.19, "Bader_charge_e": 0.76}, "emptiest_Ir_site_before_it_was_emptied": {"height_A": 1.23, "neighbours_A": {"Ir": [2.41, 2.62, 2.62, 2.63, 2.64, 2.69, 2.69, 2.81, 2.87, 2.87]}, "next_atom_beyond_those_A": 3.68, "Voronoi_volume_A3": 15.0}, "nearest_atom_to_that_site_now_A": 2.23, "Ga_to_that_A": 2.7, "over_the_lowest_form_eV": {"r²SCAN": 0.68}}, {"form": "K", "Ga": {"height_A": 0.39, "neighbours_A": {"Ir": [2.29, 2.39, 2.5, 2.5, 2.55, 2.66, 2.88, 2.89]}, "next_atom_beyond_those_A": 3.33, "Voronoi_volume_A3": 15.6, "from_the_nearest_Ir_site_A": 2.01, "Bader_charge_e": 0.79}, "emptiest_Ir_site_before_it_was_emptied": {"height_A": 1.23, "neighbours_A": {"Ir": [2.41, 2.62, 2.62, 2.63, 2.64, 2.69, 2.69, 2.81, 2.87, 2.87]}, "next_atom_beyond_those_A": 3.68, "Voronoi_volume_A3": 15.0}, "nearest_atom_to_that_site_now_A": 2.14, "Ga_to_that_A": 2.14, "over_the_lowest_form_eV": {"r²SCAN": 0.94}}], "lowest_form_over_the_lowest_state_of_Ga_here_eV": {"r²SCAN": 1.27, "PBEsol": 1.3, "RPBE": 1.04}, "main_hops": [{"hop": 1, "between_forms": ["H", "J"], "atoms_that_move_A": [["Ga", 2.67]], "Ga_at_the_top": {"height_A": 0.8, "neighbours_A": {"Ir": [2.31, 2.37, 2.59, 2.67]}, "next_atom_beyond_those_A": 3.0, "Voronoi_volume_A3": 19.5, "Bader_charge_e": 0.82}, "top_over_its_two_ends_eV": {"r²SCAN": [0.44, 0.4]}, "top_over_the_lowest_form_eV": {"r²SCAN": 1.09}}, {"hop": 2, "between_forms": ["E", "K"], "atoms_that_move_A": [["Ga", 2.12]], "Ga_at_the_top": {"height_A": 0.71, "neighbours_A": {"Ir": [2.3, 2.33, 2.42, 2.48, 2.68]}, "next_atom_beyond_those_A": 2.92, "Voronoi_volume_A3": 16.2, "Bader_charge_e": 0.79}, "top_over_its_two_ends_eV": {"r²SCAN": [1.07, 0.29]}, "top_over_the_lowest_form_eV": {"r²SCAN": 1.23}}, {"hop": 3, "between_forms": ["D", "F"], "atoms_that_move_A": [["Ir", 2.74]], "Ir_at_the_top": {"height_A": 1.12, "neighbours_A": {"Ir": [2.45, 2.54, 2.58, 2.58, 2.79, 2.89]}, "next_atom_beyond_those_A": 3.15, "Voronoi_volume_A3": 18.6, "Bader_charge_e": 0.05}, "top_over_its_two_ends_eV": {"r²SCAN": [1.38, 0.9]}, "top_over_the_lowest_form_eV": {"r²SCAN": 1.48}}, {"hop": 4, "between_forms": ["H", "F"], "atoms_that_move_A": [["Ir", 2.84]], "Ir_at_the_top": {"height_A": 0.4, "neighbours_A": {"Ir": [2.55, 2.55, 2.58, 2.69, 2.77, 2.86, 3.22], "Ga": [2.98]}, "next_atom_beyond_those_A": 3.56, "Voronoi_volume_A3": 19.9, "Bader_charge_e": 0.04}, "top_over_its_two_ends_eV": {"r²SCAN": [1.09, 1.16]}, "top_over_the_lowest_form_eV": {"r²SCAN": 1.73}}, {"hop": 5, "between_forms": ["G", "I"], "atoms_that_move_A": [["Ir", 2.85]], "Ir_at_the_top": {"height_A": 0.55, "neighbours_A": {"Ir": [2.53, 2.55, 2.6, 2.65, 2.84, 2.93], "Ga": [2.92]}, "next_atom_beyond_those_A": 3.22, "Voronoi_volume_A3": 19.8, "Bader_charge_e": 0.03}, "top_over_its_two_ends_eV": {"r²SCAN": [1.25, 1.21]}, "top_over_the_lowest_form_eV": {"r²SCAN": 1.86}}], "lowest_route_along_[001]": {"hops_in_a_repeat": 12, "repeat_A": {"[001]": 3.85, "[1-20]": 0.0}, "highest_hop": 3, "migration_barrier_eV": {"r²SCAN": 1.48, "PBEsol": 1.61, "RPBE": 1.48}}, "lowest_route_along_[1-20]": {"hops_in_a_repeat": 8, "repeat_A": {"[001]": 1.92, "[1-20]": 4.3}, "highest_hop": 5, "migration_barrier_eV": {"r²SCAN": 1.86, "PBEsol": 2.13, "RPBE": 1.82}}}, {"defect": "Ga as an interstitial, or on a site beside an interstitial Ir atom", "searched": {"PET-MAD": {"starts": 151, "forms": 31, "paths": 873}, "r²SCAN": {"forms": 7, "paths": 5, "further_tops_looked_at": 23}}, "forms": [{"form": "A", "Ga": {"height_A": 0.04, "neighbours_A": {"Ir": [2.35, 2.35, 2.49, 2.49, 2.49, 2.49, 2.55, 2.76, 2.76]}, "next_atom_beyond_those_A": 3.19, "Voronoi_volume_A3": 12.6, "from_the_nearest_Ir_site_A": 2.14, "Bader_charge_e": 0.78}, "over_the_lowest_form_eV": {"r²SCAN": 0.0}}, {"form": "B", "Ga": {"height_A": 1.26, "neighbours_A": {"Ir": [2.44, 2.46, 2.47, 2.57, 2.62, 2.67, 2.81, 2.81, 2.89]}, "next_atom_beyond_those_A": 3.15, "Voronoi_volume_A3": 14.6, "from_the_nearest_Ir_site_A": 0.29, "Bader_charge_e": 0.85}, "Ir_atom_farthest_off_a_site": {"height_A": 0.21, "neighbours_A": {"Ir": [2.36, 2.47, 2.54, 2.54, 2.59, 2.6, 2.76, 2.82, 2.91], "Ga": [2.47]}, "next_atom_beyond_those_A": 3.39, "Voronoi_volume_A3": 13.1, "from_the_nearest_Ir_site_A": 2.03}, "Ga_to_that_A": 2.47, "host_atoms_well_off_their_sites": 1, "over_the_lowest_form_eV": {"r²SCAN": 0.62}}, {"form": "C", "Ga": {"height_A": 0.02, "neighbours_A": {"Ir": [2.69, 2.7, 2.71, 2.73, 2.75, 2.9, 2.95, 2.96, 2.99, 3.05, 3.13, 3.17, 3.19]}, "next_atom_beyond_those_A": 3.59, "Voronoi_volume_A3": 17.3, "from_the_nearest_Ir_site_A": 0.26, "Bader_charge_e": 0.83}, "Ir_atom_farthest_off_a_site": {"height_A": 0.06, "neighbours_A": {"Ir": [2.38, 2.39, 2.52, 2.54, 2.57, 2.58, 2.63, 2.75], "Ga": [2.73]}, "next_atom_beyond_those_A": 3.21, "Voronoi_volume_A3": 13.3, "from_the_nearest_Ir_site_A": 2.08}, "Ga_to_that_A": 2.73, "host_atoms_well_off_their_sites": 1, "over_the_lowest_form_eV": {"r²SCAN": 1.4}}], "lowest_form_over_the_lowest_state_of_Ga_here_eV": {"r²SCAN": 1.14, "PBEsol": 1.11, "RPBE": 1.09}, "main_hops": [{"hop": 1, "between_forms": ["A", "B"], "atoms_that_move_A": [["Ga", 2.16], ["Ir", 2.14]], "Ga_at_the_top": {"height_A": 0.44, "neighbours_A": {"Ir": [2.34, 2.42, 2.49, 2.62, 2.63, 2.64, 2.67, 2.75, 2.96]}, "next_atom_beyond_those_A": 3.25, "Voronoi_volume_A3": 14.1, "Bader_charge_e": 0.81}, "top_over_its_two_ends_eV": {"r²SCAN": [1.41, 0.79]}, "top_over_the_lowest_form_eV": {"r²SCAN": 1.41}}, {"hop": 2, "between_forms": ["B", "B"], "atoms_that_move_A": [["Ir", 2.35], ["Ir", 2.35]], "Ir_at_the_top": {"height_A": 0.34, "neighbours_A": {"Ga": [2.39], "Ir": [2.43, 2.49, 2.51, 2.68, 2.72, 2.79, 2.81, 3.09]}, "next_atom_beyond_those_A": 3.42, "Voronoi_volume_A3": 15.0, "Bader_charge_e": -0.13}, "top_over_its_two_ends_eV": {"r²SCAN": [0.83, 0.83]}, "top_over_the_lowest_form_eV": {"r²SCAN": 1.45}}, {"hop": 3, "between_forms": ["A", "C"], "atoms_that_move_A": [["Ga", 2.5], ["Ir", 2.49]], "Ga_at_the_top": {"height_A": 0.05, "neighbours_A": {"Ir": [2.32, 2.43, 2.43, 2.65, 2.65, 2.83, 2.87]}, "next_atom_beyond_those_A": 3.11, "Voronoi_volume_A3": 15.8, "Bader_charge_e": 0.88}, "top_over_its_two_ends_eV": {"r²SCAN": [2.2, 0.8]}, "top_over_the_lowest_form_eV": {"r²SCAN": 2.2}}], "lowest_route_along_[001]": {"hops_in_a_repeat": 3, "repeat_A": {"[001]": 3.84, "[1-20]": 0.0}, "highest_hop": 2, "migration_barrier_eV": {"r²SCAN": 1.45, "PBEsol": 1.58, "RPBE": 1.34}}, "lowest_route_along_[1-20]": {"hops_in_a_repeat": 2, "repeat_A": {"[001]": 1.92, "[1-20]": 4.3}, "highest_hop": 3, "migration_barrier_eV": {"r²SCAN": 2.2, "PBEsol": 2.29, "RPBE": 1.9}}}], "result": {"in the perfect crystal": {"carried_in_r²SCAN_by": "Ga in place of Ir, with one Ir vacancy", "activation_energy_eV": {"r²SCAN": 3.95, "PBEsol": 4.29, "RPBE": 3.73}}, "along [001]": {"carried_in_r²SCAN_by": "Ga as an interstitial, or on a site beside an interstitial Ir atom", "activation_energy_eV": {"r²SCAN": 2.59, "PBEsol": 2.69, "RPBE": 2.43}}, "along [1-20]": {"carried_in_r²SCAN_by": "Ga in place of Ir, with one Ir vacancy", "activation_energy_eV": {"r²SCAN": 3.13, "PBEsol": 3.4, "RPBE": 2.86}}, "segregation_energy_eV_negative_if_bound": {"r²SCAN": -0.7, "PBEsol": -0.75, "RPBE": -0.66}, "easiest_top_over_the_lowest_state_in_the_perfect_crystal_eV": {"r²SCAN": 1.89, "PBEsol": 1.94, "RPBE": 1.77}, "easiest_direction_less_the_perfect_crystal_eV": {"r²SCAN": -1.36, "PBEsol": -1.6, "RPBE": -1.3}, "agreement": "The methods agree on the sign. In r²SCAN, PBEsol and RPBE the activation energy is lower along the boundary. They span 0.30 eV, or 19% of the largest.", "with_the_segregation_energy_counted": {"about": "That difference plus the segregation energy is the change in the activation energy of the flux of Ga, while it's dilute and in equilibrium with the perfect crystal. A strongly bound one soon fills its sites, and then gains less.", "easiest_direction_less_the_perfect_crystal_eV": {"r²SCAN": -2.06, "PBEsol": -2.35, "RPBE": -1.95}, "agreement": "The methods agree on the sign. In r²SCAN, PBEsol and RPBE that flux has a lower activation energy along the boundary. They span 0.40 eV, or 17% of the largest."}, "log10_rates": {"about": "The common logarithm of (kT/h) exp(−E/kT), per second, with that activation energy as E. The prefactor is assumed, and entropies and correlation are left out, so it may be off by a few powers of ten.", "at_100_C": {"easiest direction": {"r²SCAN": -22.1, "PBEsol": -23.4, "RPBE": -19.9, "spread": 3.5}, "perfect crystal": {"r²SCAN": -40.5, "PBEsol": -45.1, "RPBE": -37.5, "spread": 7.6}}, "at_400_C": {"easiest direction": {"r²SCAN": -6.2, "PBEsol": -7.0, "RPBE": -5.0, "spread": 2.0}, "perfect crystal": {"r²SCAN": -16.4, "PBEsol": -19.0, "RPBE": -14.8, "spread": 4.2}}}}, "structures": {"of": "Ga as an interstitial, or on a site beside an interstitial Ir atom, at the boundary, relaxed in r²SCAN", "cell_A": [[9.6125, 4.2988, 0.0], [0.0, 8.5976, 0.0], [0.0, 0.0, 26.6006]], "boundary_at_z_A": 13.3, "symbols": "Ir Ir Ir Ir Ir Ir Ir Ir Ir Ir Ir Ir Ir Ir Ir Ir Ir Ir Ir Ir Ir Ir Ir Ir Ir Ir Ir Ir Ir Ir Ir Ir Ir Ir Ir Ir Ir Ir Ir Ir Ir Ir Ir Ir Ir Ir Ir Ir Ir Ir Ir Ir Ir Ir Ir Ir Ir Ir Ir Ir Ir Ir Ir Ir Ir Ir Ir Ir Ir Ir Ir Ir Ir Ir Ir Ir Ir Ir Ir Ir Ir Ir Ir Ir Ir Ir Ir Ir Ir Ir Ir Ir Ir Ir Ir Ir Ir Ir Ir Ir Ir Ir Ir Ir Ir Ir Ir Ir Ir Ir Ir Ir Ir Ir Ir Ir Ir Ir Ir Ir Ir Ir Ir Ir Ir Ir Ir Ir Ir Ir Ir Ir Ir Ir Ir Ir Ir Ir Ir Ir Ir Ir Ir Ir Ir Ir Ir Ir Ir Ir Ga", "lowest_form_A": [[3.84, 0.48, 1.17], [3.84, 3.02, 1.84], [3.84, 3.0, 24.7], [3.84, 0.45, 25.37], [1.92, 2.21, 26.58], [5.77, 4.78, 1.17], [5.77, 7.32, 1.84], [5.77, 7.3, 24.7], [5.77, 4.75, 25.37], [3.84, 6.51, 26.58], [7.69, 9.08, 1.17], [7.69, 11.62, 1.84], [7.69, 11.59, 24.7], [7.69, 9.05, 25.37], [5.77, 10.81, 26.58], [9.61, 4.78, 1.17], [9.61, 7.32, 1.84], [9.61, 7.3, 24.7], [9.61, 4.75, 25.37], [7.69, 6.51, 26.58], [11.54, 9.08, 1.17], [11.54, 11.62, 1.84], [11.54, 11.59, 24.7], [11.54, 9.05, 25.37], [9.61, 10.81, 26.58], [1.92, 1.3, 2.74], [1.92, 3.86, 3.63], [3.85, 2.16, 4.44], [1.92, 0.44, 5.3], [1.92, 3.02, 6.21], [3.85, 1.31, 6.99], [3.85, 3.89, 7.89], [1.93, 2.17, 8.77], [3.85, 0.47, 9.57], [3.85, 3.01, 10.46], [1.92, 1.29, 11.37], [1.81, 3.81, 12.03], [3.85, 2.0, 13.29], [1.92, 1.26, 15.17], [3.85, 2.99, 16.08], [3.85, 0.44, 16.97], [1.92, 2.14, 17.78], [3.85, 3.86, 18.66], [3.85, 1.28, 19.55], [1.92, 2.99, 20.33], [1.92, 0.41, 21.23], [3.85, 2.13, 22.1], [1.92, 3.83, 22.91], [1.92, 1.28, 23.8], [3.84, 5.6, 2.74], [3.84, 8.16, 3.62], [5.77, 6.46, 4.43], [3.84, 4.73, 5.3], [3.85, 7.32, 6.18], [5.77, 5.61, 6.98], [5.77, 8.19, 7.88], [3.85, 6.48, 8.69], [5.77, 4.76, 9.56], [5.77, 7.33, 10.45], [3.85, 5.66, 11.2], [3.85, 8.15, 12.06], [5.86, 6.44, 13.26], [3.85, 8.12, 14.48], [3.85, 5.64, 15.34], [5.77, 7.31, 16.09], [5.77, 4.74, 16.98], [3.85, 6.45, 17.85], [5.77, 8.17, 18.66], [5.77, 5.58, 19.56], [3.85, 7.3, 20.36], [3.84, 4.7, 21.24], [5.77, 6.43, 22.11], [3.84, 8.13, 22.91], [3.84, 5.58, 23.8], [5.77, 9.9, 2.74], [5.77, 12.45, 3.63], [7.69, 10.76, 4.44], [5.77, 9.03, 5.3], [5.77, 11.61, 6.21], [7.69, 9.91, 6.99], [7.7, 12.49, 7.88], [5.77, 10.76, 8.77], [7.69, 9.06, 9.57], [7.72, 11.61, 10.42], [5.78, 9.88, 11.37], [5.88, 12.41, 12.03], [7.69, 10.68, 13.27], [5.87, 12.38, 14.51], [5.78, 9.86, 15.17], [7.72, 11.59, 16.11], [7.69, 9.03, 16.97], [5.77, 10.74, 17.78], [7.69, 12.46, 18.66], [7.69, 9.88, 19.55], [5.77, 11.59, 20.33], [5.77, 9.01, 21.23], [7.69, 10.73, 22.1], [5.77, 12.43, 22.91], [5.77, 9.88, 23.8], [7.69, 5.6, 2.74], [7.69, 8.16, 3.63], [9.61, 6.46, 4.44], [7.69, 4.73, 5.31], [7.69, 7.32, 6.2], [9.61, 5.61, 6.99], [9.61, 8.19, 7.88], [7.68, 6.46, 8.75], [9.62, 4.76, 9.57], [9.58, 7.31, 10.42], [7.71, 5.6, 11.37], [7.69, 8.14, 12.05], [9.62, 6.38, 13.27], [7.69, 8.11, 14.49], [7.71, 5.57, 15.17], [9.59, 7.29, 16.11], [9.62, 4.73, 16.97], [7.68, 6.44, 17.79], [9.61, 8.16, 18.66], [9.61, 5.58, 19.55], [7.69, 7.29, 20.34], [7.69, 4.7, 21.23], [9.61, 6.43, 22.1], [7.69, 8.13, 22.91], [7.69, 5.58, 23.8], [9.61, 9.9, 2.74], [9.61, 12.46, 3.63], [11.54, 10.76, 4.43], [9.61, 9.03, 5.31], [9.62, 11.61, 6.2], [11.54, 9.91, 6.98], [11.54, 12.49, 7.88], [9.62, 10.76, 8.75], [11.53, 9.06, 9.56], [11.53, 11.63, 10.45], [9.6, 9.9, 11.37], [9.61, 12.43, 12.05], [11.45, 10.74, 13.26], [9.61, 12.41, 14.49], [9.6, 9.87, 15.17], [11.53, 11.61, 16.09], [11.53, 9.03, 16.98], [9.62, 10.74, 17.79], [11.54, 12.47, 18.66], [11.54, 9.88, 19.56], [9.62, 11.59, 20.34], [9.61, 9.0, 21.23], [11.54, 10.73, 22.11], [9.61, 12.43, 22.91], [9.61, 9.87, 23.8], [1.83, 3.78, 14.51], [3.85, 4.54, 13.26]], "top_of_the_easiest_route_A": [[3.84, 0.48, 1.17], [3.84, 3.02, 1.84], [3.84, 3.0, 24.7], [3.84, 0.45, 25.37], [1.92, 2.21, 26.58], [5.77, 4.78, 1.17], [5.77, 7.32, 1.84], [5.77, 7.3, 24.7], [5.77, 4.75, 25.37], [3.84, 6.51, 26.58], [7.69, 9.08, 1.17], [7.69, 11.62, 1.84], [7.69, 11.59, 24.7], [7.69, 9.05, 25.37], [5.77, 10.81, 26.58], [9.61, 4.78, 1.17], [9.61, 7.32, 1.84], [9.61, 7.3, 24.7], [9.61, 4.75, 25.37], [7.69, 6.51, 26.58], [11.54, 9.08, 1.17], [11.54, 11.62, 1.84], [11.54, 11.59, 24.7], [11.54, 9.05, 25.37], [9.61, 10.81, 26.58], [1.92, 1.28, 2.74], [1.92, 3.82, 3.62], [3.84, 2.12, 4.44], [1.92, 0.38, 5.31], [1.92, 2.95, 6.2], [3.84, 1.23, 6.99], [3.84, 3.8, 7.87], [1.92, 2.06, 8.76], [3.85, 0.35, 9.57], [3.91, 2.87, 10.42], [1.92, 1.11, 11.32], [3.99, 1.86, 13.15], [0.66, 4.18, 13.62], [1.92, 1.37, 15.17], [3.82, 3.09, 16.05], [3.84, 0.55, 16.96], [1.92, 2.25, 17.72], [3.84, 3.94, 18.63], [3.84, 1.35, 19.55], [1.92, 3.06, 20.32], [1.92, 0.46, 21.24], [3.85, 2.17, 22.1], [1.92, 3.86, 22.9], [1.92, 1.3, 23.8], [3.84, 5.58, 2.74], [3.85, 8.13, 3.63], [5.76, 6.41, 4.44], [3.85, 4.68, 5.3], [3.85, 7.25, 6.2], [5.77, 5.53, 7.0], [5.77, 8.1, 7.88], [3.85, 6.36, 8.77], [5.76, 4.64, 9.58], [5.77, 7.21, 10.46], [3.88, 5.46, 11.4], [3.87, 8.02, 12.04], [5.82, 6.39, 13.21], [3.86, 8.23, 14.49], [3.95, 5.76, 15.3], [5.78, 7.42, 16.12], [5.78, 4.85, 16.99], [3.84, 6.54, 17.81], [5.76, 8.25, 18.66], [5.77, 5.66, 19.55], [3.84, 7.36, 20.36], [3.85, 4.75, 21.22], [5.77, 6.47, 22.1], [3.84, 8.16, 22.91], [3.84, 5.59, 23.8], [5.77, 9.88, 2.74], [5.77, 12.42, 3.63], [7.69, 10.71, 4.44], [5.77, 8.98, 5.31], [5.77, 11.55, 6.2], [7.69, 9.83, 7.0], [7.69, 12.4, 7.88], [5.79, 10.65, 8.72], [7.7, 8.94, 9.58], [7.69, 11.51, 10.46], [5.79, 9.78, 11.34], [5.77, 12.3, 12.05], [7.64, 10.69, 13.21], [5.8, 12.54, 14.49], [5.78, 9.96, 15.16], [7.68, 11.72, 16.12], [7.68, 9.14, 17.0], [5.76, 10.83, 17.79], [7.7, 12.55, 18.66], [7.69, 9.96, 19.55], [5.76, 11.66, 20.33], [5.76, 9.06, 21.23], [7.69, 10.77, 22.1], [5.77, 12.46, 22.9], [5.77, 9.9, 23.81], [7.69, 5.58, 2.74], [7.69, 8.13, 3.63], [9.61, 6.42, 4.44], [7.69, 4.68, 5.31], [7.69, 7.25, 6.2], [9.61, 5.53, 6.99], [9.62, 8.1, 7.87], [7.67, 6.35, 8.72], [9.61, 4.64, 9.57], [9.55, 7.16, 10.42], [7.66, 5.48, 11.33], [7.69, 8.01, 12.06], [9.46, 6.15, 13.14], [7.65, 8.24, 14.49], [7.68, 5.66, 15.16], [9.63, 7.39, 16.05], [9.62, 4.85, 16.96], [7.7, 6.54, 17.79], [9.62, 8.23, 18.63], [9.62, 5.65, 19.55], [7.69, 7.36, 20.33], [7.69, 4.76, 21.23], [9.61, 6.47, 22.1], [7.69, 8.16, 22.9], [7.69, 5.6, 23.81], [9.61, 9.88, 2.74], [9.61, 12.43, 3.63], [11.54, 10.71, 4.44], [9.61, 8.98, 5.3], [9.61, 11.55, 6.2], [11.54, 9.84, 6.97], [11.54, 12.39, 7.89], [9.61, 10.66, 8.77], [11.54, 8.99, 9.52], [11.54, 11.46, 10.48], [9.57, 9.77, 11.39], [9.59, 12.31, 12.04], [11.54, 10.97, 13.34], [9.59, 12.52, 14.49], [9.51, 10.05, 15.31], [11.53, 11.68, 16.06], [11.54, 9.14, 16.94], [9.62, 10.84, 17.81], [11.54, 12.55, 18.66], [11.53, 9.95, 19.53], [9.62, 11.66, 20.36], [9.61, 9.05, 21.22], [11.54, 10.76, 22.09], [9.61, 12.46, 22.91], [9.61, 9.89, 23.8], [3.16, 4.17, 13.64], [1.92, 3.56, 11.68]]}, "run_times": ["search for forms and paths on the learned potential PET-MAD, 25 runs (107 to 151 atoms): 2 to 2,210 s each on 8 vCPUs (AMD EPYC, Intel Xeon).", "search for forms and paths on the learned potential PET-MAD, 2 runs (149 to 151 atoms): 4,838 to 5,821 s each on 16 vCPUs (AMD EPYC, Intel Xeon).", "force constants on the learned potential PET-MAD, from which DFT's optimiser starts, 26 runs (149 to 151 atoms): 46 to 309 s each on 8 vCPUs (AMD EPYC, Intel Xeon).", "r²SCAN relaxations of forms, paths and saddles in the DFT code, 32 runs (149 to 151 atoms): 16 to 190 s each on one H100.", "r²SCAN single point, with a search for lower electronic states, in the DFT code, 29 runs (107 to 151 atoms): 40 to 89 s each on one H100.", "PBEsol stresses of the perfect crystal, for its lattice, in the DFT code (1 atoms): 5 s on 16 vCPUs (AMD EPYC).", "PBEsol single point, with a search for lower electronic states, in the DFT code, 10 runs (149 to 151 atoms): 23 to 40 s each on one H100.", "RPBE stresses of the perfect crystal, for its lattice, in the DFT code (1 atoms): 5 s on 16 vCPUs (AMD EPYC).", "RPBE single point, with a search for lower electronic states, in the DFT code, 10 runs (149 to 151 atoms): 24 to 38 s each on one H100.", "r²SCAN single point, with a search for lower electronic states, in the DFT code, 2 runs (108 to 150 atoms): 49 to 64 s each on one H200.", "PBEsol single point, with a search for lower electronic states, in the DFT code (150 atoms): 23 s on one H200.", "RPBE single point, with a search for lower electronic states, in the DFT code (150 atoms): 28 s on one H200.", "r²SCAN relaxations of forms, paths and saddles in the DFT code, 6 runs (107 to 108 atoms): 390 to 1,329 s each on 8 vCPUs (AMD EPYC 9755).", "PBEsol single point, with a search for lower electronic states, in the DFT code, 4 runs (107 to 108 atoms): 207 to 266 s each on 8 vCPUs (AMD EPYC, AMD EPYC 9755).", "RPBE single point, with a search for lower electronic states, in the DFT code, 4 runs (107 to 108 atoms): 237 to 284 s each on 8 vCPUs (AMD EPYC, AMD EPYC 9755)."]}